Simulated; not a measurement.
{"material": "amorphous SiO₂/largely crystalline HfO₂ with an oxide layer of Sn, at 10.9×10¹⁴ cations/cm²", "family": "thinner and thicker dipole layers between amorphous silica and largely crystalline hafnia", "design": {"dopant": "Sn", "codopant": null, "share": 50, "cations": 12}, "added_cations_1e14_per_cm2": {"Sn": 10.88}, "method": "Learned potentials made this structure. NEP89 quenched the two films, and PET-MAD relaxed them, and then, with every mass set to 25 u, melted the middle of the stack at 5000 K, held it at 3200 K for 4.5 ps, cooled it to 1400 K in 9 ps and then to 100 K, and relaxed it. r²SCAN at 500 eV (PAW, Γ point, dipole correction) then relaxed it for up to 12 steps, towards 0.12 eV/Å. Atoms tagged 0 stayed where the potentials put them, and those tagged 2 moved as one body. The undoped stacks' and crystalline oxides' values were calculated beforehand in the DFT code, with the same PAW files. A threshold shift is the vacuum step of a blank, which is the same stack with a layer of HfO₂, less this stack's. The blank's layer has as many cations as this one. What HSE06 adds to the blank is taken from a blank with eight. No cell was tested for whether bonds still join the silica to the hafnia.", "check_against_measurements": "At this dose the method failed its check. With La, Al and Y, mean shifts from the blank were 0.37 V off, where predicting no shift gives 0.29, though the three came out in the measured order. From the stack with no layer, which wasn't the check's zero, they were 0.20 V off. The measured values were interpolated or scaled from other doses, and the other elements and quantities are unchecked at this one. No measured shift was compared for Sn.", "limits": "There is no silicon channel, gate metal or fixed charge, and the layer was put at the interface by hand. The potentials have no explicit long-range electrostatics. PET-MAD's energies favour large dipoles more than r²SCAN's do, so it probably exaggerates differences between layers. The slab's free faces can set its gap. The melt's height is fixed by an assumed volume for each oxide, which the added thickness mostly repeats.", "note": "This is one small glass. Its step scatters from glass to glass by 0.6 to 1.2 V, depending on the layer, so only the mean of many is a prediction. A state's shares are as the DFT code divides it among the atoms, and another division would give other shares.", "zero_of_the_shifts": "The blank only adds HfO₂ to HfO₂, which should shift nothing, yet its vacuum step lies 0.41 ± 0.05 V from that of the stack with no layer, for an unknown cause. So the zero of these shifts is unsure by about that much, and those from the blank were mostly more negative than the measured ones.", "threshold_shift_of_all_cells_V": {"mean": 0.073, "standard_error": 0.07, "cells": 122, "mean_from_the_stack_with_no_layer": 0.473}, "r2SCAN": {"vacuum_step_hafnia_less_silica_eV": -1.969, "slab_gap_eV": 2.056, "highest_filled_state_shares": {"Si": 0.0, "O": 0.97, "Hf": 0.01, "Sn": 0.02}, "lowest_empty_state_shares": {"Si": 0.0, "O": 0.57, "Hf": 0.03, "Sn": 0.4}, "threshold_shift_V": 0.056, "largest_force_left_eV_per_angstrom": 0.099, "dopants": {"Sn": {"effective_coordination_number": 5.19, "oxygen_bond_angstrom": 2.057, "share_of_its_oxygens_on_Si": 0.15, "share_of_its_oxygens_on_Hf": 0.67}}, "Si_O_Si_bridges": 44, "oxygens_on_one_Si": 8, "O_O_bonds": 0}, "structure_from_the_learned_potentials": {"cell_angstrom": [10.5, 10.5, 31.0], "elements": "Si O Si O O O O O O Si O O O O Si Si O Si O Si O O O O Si O Si Si O O Si O O Si Si Si O O O Si O Si O O O Si Si Si Si O O O O O O O O O O O Si Si O O Si O O Si O O O O O O O Hf Hf O O Hf O O O Hf O O Hf O Hf O O Hf O Hf O O Hf Hf O O Hf O O Hf O O O O Hf Hf Hf O O O O O Hf O Hf O O O O O O O O Hf Hf O O O Hf Hf Hf O O O O O O Hf Hf O O O O O Sn O Sn O Sn O O O Sn O Sn Sn Sn O O O O Sn O Sn Sn Sn O O O O O O O Sn O O", "tags": "000101000011010100011110011110011111011001010010000110010001110111100011112121111121212121212111112212112121222211122122222112111221221212221222111111111111111111111111111111111111", "positions_angstrom": [[9.522, 5.212, 6.687], [1.116, 10.161, 7.897], [8.882, 2.516, 6.68], [2.97, 0.536, 9.761], [2.77, 6.05, 5.854], [10.417, 1.107, 12.37], [8.828, 3.955, 5.903], [6.67, 3.954, 9.253], [2.35, 8.626, 5.972], [1.227, 9.735, 6.308], [9.404, 7.898, 12.639], [8.776, 5.419, 12.642], [7.623, 1.512, 6.413], [4.641, 8.085, 10.521], [9.323, 7.994, 6.627], [3.405, 4.588, 9.418], [2.025, 3.406, 5.592], [4.542, 7.228, 9.138], [2.175, 1.933, 7.643], [3.634, 1.111, 11.17], [8.176, 0.993, 11.048], [0.644, 1.618, 9.871], [2.461, 2.196, 11.696], [5.944, 7.46, 8.319], [6.15, 8.318, 6.939], [2.258, 10.064, 15.271], [8.448, 6.82, 11.882], [9.998, 7.963, 9.761], [3.602, 0.054, 12.382], [8.635, 5.38, 8.055], [1.447, 2.0, 6.185], [6.862, 9.353, 10.581], [5.191, 1.71, 11.009], [5.938, 8.367, 11.489], [9.27, 4.05, 11.988], [0.856, 2.061, 11.441], [1.71, 0.561, 5.465], [4.15, 3.189, 9.52], [3.077, 2.456, 16.498], [3.375, 7.465, 6.423], [9.518, 6.581, 5.844], [8.777, 1.289, 12.548], [7.717, 8.217, 6.519], [4.521, 5.717, 9.624], [3.365, 7.484, 8.048], [2.111, 4.739, 6.568], [0.533, 7.711, 12.404], [8.258, 4.146, 9.03], [6.875, 0.624, 7.579], [3.033, 4.495, 7.864], [9.944, 7.774, 8.133], [8.065, 0.539, 13.761], [0.362, 3.587, 11.914], [5.924, 9.937, 7.031], [8.842, 2.826, 8.278], [9.509, 9.442, 10.171], [4.935, 7.755, 5.968], [0.576, 4.932, 7.067], [10.242, 9.147, 5.938], [0.817, 7.879, 10.761], [8.116, 10.212, 10.056], [5.633, 2.646, 9.657], [5.98, 1.523, 8.571], [8.962, 6.844, 10.334], [0.876, 9.153, 15.068], [8.962, 4.154, 10.435], [4.019, 5.642, 13.088], [1.67, 0.915, 8.795], [10.326, 1.927, 6.308], [8.086, 10.448, 8.424], [2.284, 4.781, 10.541], [0.998, 6.246, 12.803], [6.498, 9.041, 18.893], [7.187, 2.278, 16.262], [1.428, 4.61, 25.531], [10.098, 2.203, 21.388], [8.433, 6.055, 24.001], [8.485, 1.006, 21.962], [6.534, 6.277, 15.809], [8.482, 9.725, 19.238], [8.408, 6.277, 21.822], [1.169, 3.713, 18.238], [6.676, 2.22, 23.525], [8.279, 4.819, 20.195], [1.421, 2.167, 25.468], [10.073, 5.916, 19.885], [3.177, 3.463, 25.107], [6.686, 6.24, 19.832], [6.678, 3.47, 25.111], [3.03, 5.484, 16.235], [4.931, 9.861, 25.527], [5.117, 10.439, 19.722], [10.175, 7.462, 23.51], [3.244, 7.416, 21.429], [9.302, 3.065, 19.545], [1.401, 6.288, 21.806], [4.127, 9.673, 14.068], [1.389, 3.942, 16.032], [6.681, 10.189, 23.714], [8.434, 9.867, 25.525], [6.906, 2.17, 21.43], [3.181, 4.934, 23.715], [2.956, 9.179, 18.127], [6.616, 7.547, 21.341], [10.178, 10.189, 23.704], [1.276, 3.463, 21.091], [3.176, 2.212, 23.52], [6.448, 3.773, 20.295], [4.931, 0.804, 24.005], [10.181, 8.716, 25.093], [1.429, 0.801, 23.993], [10.17, 2.216, 23.514], [1.347, 1.086, 21.928], [3.268, 6.083, 19.907], [1.405, 6.551, 18.314], [8.429, 2.174, 25.477], [4.931, 6.052, 24.004], [8.318, 8.686, 21.05], [3.182, 8.715, 25.098], [6.691, 7.468, 23.519], [3.184, 7.461, 23.515], [3.183, 10.185, 23.707], [4.925, 4.613, 25.535], [6.933, 0.747, 19.952], [4.977, 6.306, 21.924], [1.43, 7.419, 25.463], [4.985, 1.28, 21.698], [10.191, 7.508, 21.238], [5.019, 4.978, 19.397], [8.441, 7.424, 25.476], [6.68, 4.94, 23.722], [10.3, 8.676, 19.463], [8.429, 0.808, 23.999], [1.43, 6.047, 23.997], [3.02, 2.168, 21.343], [4.924, 2.17, 25.481], [8.377, 5.118, 17.888], [4.936, 7.42, 25.474], [8.43, 4.618, 25.532], [10.18, 4.934, 23.711], [3.746, 3.586, 20.142], [6.686, 8.717, 25.103], [10.176, 3.464, 25.103], [1.432, 9.861, 25.518], [4.827, 6.896, 17.889], [1.038, 7.953, 16.189], [5.529, 8.875, 12.952], [4.759, 0.884, 17.921], [1.529, 4.97, 19.767], [5.553, 3.98, 15.139], [7.144, 4.393, 16.502], [4.845, 8.746, 20.984], [2.283, 4.809, 12.533], [1.663, 8.704, 21.147], [10.431, 2.507, 16.179], [8.499, 2.881, 12.764], [1.392, 10.008, 19.644], [3.104, 0.579, 20.065], [5.105, 2.33, 16.366], [10.256, 2.066, 18.08], [10.04, 6.612, 17.477], [4.051, 7.858, 15.337], [10.172, 0.709, 19.896], [1.193, 8.736, 13.493], [6.824, 9.429, 15.985], [4.581, 5.811, 14.955], [8.532, 7.94, 17.766], [2.891, 7.359, 17.105], [8.261, 0.291, 15.719], [6.511, 7.874, 17.18], [1.934, 3.809, 14.166], [5.54, 3.968, 17.733], [4.633, 0.621, 15.296], [1.248, 0.652, 17.95], [6.863, 7.057, 11.836], [9.995, 9.876, 15.32], [8.517, 3.564, 21.776], [2.966, 0.464, 16.948], [10.474, 5.367, 16.046], [8.842, 0.524, 17.653]]}, "structure_after_r2SCAN": {"cell_angstrom": [10.5, 10.5, 31.0], "elements": "Si O Si O O O O O O Si O O O O Si Si O Si O Si O O O O Si O Si Si O O Si O O Si Si Si O O O Si O Si O O O Si Si Si Si O O O O O O O O O O O Si Si O O Si O O Si O O O O O O O Hf Hf O O Hf O O O Hf O O Hf O Hf O O Hf O Hf O O Hf Hf O O Hf O O Hf O O O O Hf Hf Hf O O O O O Hf O Hf O O O O O O O O Hf Hf O O O Hf Hf Hf O O O O O O Hf Hf O O O O O Sn O Sn O Sn O O O Sn O Sn Sn Sn O O O O Sn O Sn Sn Sn O O O O O O O Sn O O", "tags": "000101000011010100011110011110011111011001010010000110010001110111100011112121111121212121212111112212112121222211122122222112111221221212221222111111111111111111111111111111111111", "positions_angstrom": [[9.522, 5.212, 6.687], [1.116, 10.161, 7.897], [8.882, 2.516, 6.68], [3.004, 0.527, 9.683], [2.77, 6.05, 5.854], [10.447, 1.095, 12.316], [8.828, 3.955, 5.903], [6.67, 3.954, 9.253], [2.35, 8.626, 5.972], [1.227, 9.735, 6.308], [9.512, 7.872, 12.622], [8.844, 5.405, 12.66], [7.623, 1.512, 6.413], [4.689, 8.081, 10.516], [9.323, 7.994, 6.627], [3.428, 4.584, 9.384], [2.025, 3.406, 5.592], [4.542, 7.228, 9.138], [2.175, 1.933, 7.643], [3.669, 1.1, 11.077], [8.214, 1.051, 10.923], [0.656, 1.63, 9.854], [2.504, 2.156, 11.639], [5.944, 7.46, 8.319], [6.15, 8.318, 6.939], [2.386, 10.114, 15.061], [8.528, 6.803, 11.882], [10.037, 7.965, 9.741], [3.635, -0.041, 12.196], [8.635, 5.38, 8.055], [1.447, 2.0, 6.185], [6.935, 9.326, 10.535], [5.224, 1.712, 10.992], [6.03, 8.332, 11.429], [9.32, 4.04, 11.974], [0.899, 2.065, 11.417], [1.71, 0.561, 5.465], [4.168, 3.191, 9.526], [3.319, 2.48, 16.249], [3.375, 7.465, 6.423], [9.518, 6.581, 5.844], [8.813, 1.293, 12.42], [7.717, 8.217, 6.519], [4.522, 5.72, 9.634], [3.365, 7.484, 8.048], [2.111, 4.739, 6.568], [0.63, 7.7, 12.311], [8.258, 4.146, 9.03], [6.875, 0.624, 7.579], [3.033, 4.495, 7.864], [9.944, 7.774, 8.133], [8.047, 0.435, 13.517], [0.404, 3.58, 11.902], [5.924, 9.937, 7.031], [8.842, 2.826, 8.278], [9.563, 9.444, 10.172], [4.935, 7.755, 5.968], [0.576, 4.932, 7.067], [10.242, 9.147, 5.938], [0.889, 7.862, 10.68], [8.17, 10.21, 10.023], [5.655, 2.65, 9.651], [5.98, 1.523, 8.571], [9.03, 6.837, 10.337], [1.014, 9.209, 14.856], [8.969, 4.167, 10.435], [4.149, 5.756, 12.811], [1.67, 0.915, 8.795], [10.326, 1.927, 6.308], [8.086, 10.448, 8.424], [2.242, 4.771, 10.433], [1.095, 6.245, 12.746], [6.774, 8.896, 18.709], [7.383, 2.249, 15.878], [1.694, 4.539, 24.994], [10.338, 2.178, 20.896], [8.7, 5.984, 23.464], [8.735, 0.963, 21.442], [6.741, 6.278, 15.454], [8.757, 9.713, 18.861], [8.647, 6.234, 21.301], [1.4, 3.68, 17.898], [6.942, 2.148, 22.988], [8.522, 4.784, 19.688], [1.688, 2.096, 24.931], [10.294, 5.882, 19.383], [3.443, 3.392, 24.57], [6.995, 6.238, 19.274], [6.944, 3.398, 24.574], [3.298, 5.468, 15.97], [5.197, 9.79, 24.991], [5.371, 10.422, 19.33], [10.441, 7.391, 22.973], [3.53, 7.427, 20.926], [9.49, 2.994, 19.076], [1.665, 6.194, 21.266], [4.204, 9.648, 13.864], [1.654, 3.95, 15.751], [6.947, 10.118, 23.177], [8.7, 9.796, 24.988], [7.174, 2.159, 20.914], [3.447, 4.862, 23.179], [3.245, 9.167, 17.823], [6.888, 7.556, 20.776], [10.444, 10.118, 23.167], [1.513, 3.42, 20.672], [3.442, 2.141, 22.983], [6.674, 3.785, 19.846], [5.198, 0.733, 23.468], [10.447, 8.645, 24.557], [1.695, 0.73, 23.456], [10.436, 2.145, 22.977], [1.607, 1.0, 21.378], [3.53, 6.116, 19.412], [1.655, 6.524, 17.957], [8.696, 2.103, 24.94], [5.198, 5.981, 23.467], [8.641, 8.66, 20.659], [3.449, 8.644, 24.561], [6.958, 7.396, 22.982], [3.451, 7.39, 22.978], [3.449, 10.114, 23.17], [5.191, 4.542, 24.999], [7.194, 0.732, 19.462], [5.27, 6.246, 21.35], [1.697, 7.348, 24.926], [5.245, 1.251, 21.169], [10.434, 7.457, 20.752], [5.267, 5.022, 18.964], [8.707, 7.352, 24.939], [6.946, 4.869, 23.185], [10.585, 8.653, 19.013], [8.695, 0.737, 23.462], [1.696, 5.976, 23.46], [3.267, 2.168, 20.85], [5.19, 2.099, 24.944], [8.623, 5.065, 17.404], [5.202, 7.349, 24.937], [8.696, 4.547, 24.995], [10.446, 4.863, 23.174], [3.935, 3.637, 19.689], [6.952, 8.646, 24.567], [10.443, 3.392, 24.566], [1.698, 9.79, 24.981], [5.076, 6.874, 17.559], [1.191, 8.005, 15.966], [5.688, 8.885, 12.884], [5.057, 0.883, 17.558], [1.815, 4.957, 19.389], [5.768, 3.978, 14.722], [7.372, 4.37, 16.05], [5.07, 8.756, 20.616], [2.405, 4.867, 12.379], [1.9, 8.66, 20.747], [10.691, 2.522, 15.77], [8.541, 2.866, 12.745], [1.629, 10.023, 19.306], [3.359, 0.592, 19.582], [5.317, 2.356, 15.993], [10.477, 2.027, 17.632], [10.323, 6.646, 17.083], [4.169, 7.843, 15.065], [10.382, 0.652, 19.472], [1.361, 8.761, 13.305], [6.924, 9.401, 15.818], [4.796, 5.828, 14.647], [8.782, 7.924, 17.401], [3.125, 7.355, 16.814], [8.337, 0.234, 15.435], [6.776, 7.777, 16.92], [2.319, 3.744, 13.929], [5.782, 3.984, 17.309], [4.784, 0.64, 14.993], [1.474, 0.628, 17.589], [6.939, 7.018, 11.808], [10.107, 9.892, 15.034], [8.772, 3.538, 21.294], [3.229, 0.492, 16.673], [10.779, 5.387, 15.678], [9.038, 0.53, 17.288]]}, "run_times": ["melt and quench of 2 cells with the learned potential PET-MAD, 64 runs (180 atoms): 2,368 to 6,278 s each on 4 vCPUs (AMD EPYC, Intel Xeon).", "r²SCAN relaxation, 126 runs (180 atoms): 95 to 953 s each on 16 vCPUs (AMD EPYC, Intel Xeon).", "HSE06 single point, 4 runs (180 atoms): 495 to 912 s each on 16 vCPUs (AMD EPYC, Intel Xeon)."]}